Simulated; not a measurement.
{"formula": "CuSi2P3", "space_group": "Cc", "property": "electronic permittivity and Born charges", "method": {"name": "HSE06 perturbation theory, with the ions held, on the structure from r²SCAN", "program": "dft", "known_error": "In our tests of HSE06 on 19 crystals without moments, the electronic permittivity was typically 2% from the measured one, and at worst 35% too low."}, "notes": ["The structure's stability wasn't tested in HSE06."], "caution": "Some of these results are doubtful; see the notes after them.", "structure": {"cell": {"a": 6.383, "b": 11.104, "c": 6.389, "beta": 109.06}, "sites": [["Cu", "4a", 0, 0.0859, 0], ["Si", "4a", 0.0054, 0.249, 0.4969], ["Si", "4a", 0.4834, 0.0824, 0.4958], ["P", "4a", 0.1176, 0.0832, 0.3728], ["P", "4a", 0.1245, 0.2527, 0.8769], ["P", "4a", 0.1267, 0.4183, 0.3739]], "relaxed_in": "r²SCAN", "starting_structure": "a calculated one from the Alexandria database"}, "values": {"electronic_permittivity": null, "refractive_index": null, "principal_refractive_indices": null, "birefringence": null, "reflectance_below_the_gap": null, "electronic_polarisability_Å3_per_formula_unit": null, "electronic_permittivity_tensor": null, "born_charges_e": null}, "ground_state": {"method": "r²SCAN", "program": "dft", "energy_above_hull_meV_per_atom": 0, "magnetic_order": "none"}, "notes_on_the_results": {"notes": ["The numbers that follow are only as calculated, and are too unsure to count as results. The response to a field didn't converge with the k-points of our usual mesh, and no finer one was run.", "Electronic permittivity ε∞, with the ions held: 10.24 along b, and from 9.91 to 10.15 in the plane of a and c, with a mean of 10.10. Well below the gap and above the vibrations, the mean gives a refractive index of 3.178, and the birefringence is 0.053.", "Born charges in e, as means over directions: Cu −0.06 (principal values −0.28, −0.04 and +0.13), Si1 +2.19 (principal values +1.98, +2.16 and +2.43), Si2 +2.18 (principal values +2.01, +2.06 and +2.47), P1 −1.48 (principal values −2.00, −1.30 and −1.12), P2 −1.41 (principal values −1.91, −1.70 and −0.62), P3 −1.42 (principal values −1.84, −1.71 and −0.71).", "Where the gap without exact exchange is narrow or closed, as it is here, HSE06's electronic permittivity can be far off.", "The remaining notes are on the crystal's structure and ground state.", "At its size, the gap in r²SCAN is typically 20 to 40% too narrow, by our tests, and can be under half the real one."]}, "run_times": {"this_property": ["HSE06 single point (12 atoms, 36 k-points): 51 s on 16 vCPUs (AMD EPYC).", "HSE06 DFPT permittivity and Born charges with their ground state (12 atoms, 36 k-points): 9.1 min on 16 vCPUs (AMD EPYC).", "Together these used 2.7 vCPU-hours."]}}